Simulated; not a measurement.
{"material": "amorphous Si₆₀Al₃₂Zr₈ oxynitride with 51% N", "nominal_atomic_percent": {"Al": 12.98, "N": 30.32, "O": 29.13, "Si": 24.33, "Zr": 3.24}, "how_its_cells_were_made": "The learned potential PET-MAD-S 1.6 cooled 6 melts of about 99 atoms (starting temperature 3700 to 4200 K) at 82 to 93 K/ps, with its pressure corrected to DFT's, to 45% of their starting temperature, and then to 300 K in a few ps. VASP, in r²SCAN+rVV10 without spin, then relaxed each glass's atoms and volume at 0 K. Springs kept the hot anions from pairing. So fast a quench leaves more disorder than a real glass has, and the composition may really crystallise or unmix.", "cell": "Number 1 of 6. One cell's values scatter about the glass's.", "atoms_in_the_cell": {"Al": 13, "N": 31, "O": 29, "Si": 25, "Zr": 3}, "structure": {"method": "A learned potential's quench, last relaxed in r²SCAN+rVV10 by our DFT code.", "cubic_cell_side_angstrom": 10.502, "positions_angstrom": {"Al": [[4.24, 6.34, 1.69], [5.46, 9.15, 9.55], [0.66, 0.26, 1.08], [3.41, 10.27, 6.5], [5.46, 3.65, 8.88], [7.32, 6.18, 1.75], [1.65, 1.57, 9.04], [0.39, 6.24, 8.48], [10.35, 5.87, 1.26], [8.34, 1.08, 2.45], [1.38, 7.69, 0.59], [6.04, 4.29, 3.85], [3.05, 9.56, 1.02]], "N": [[4.47, 8.8, 6.15], [1.01, 4.71, 7.6], [1.67, 5.91, 4.49], [5.83, 6.87, 0.85], [4.74, 10.14, 0.53], [6.17, 10.47, 8.57], [8.08, 7.89, 2.39], [7.29, 0.78, 6.21], [1.16, 5.97, 10.19], [9.09, 6.3, 8.63], [3.57, 4.45, 8.92], [6.72, 4.54, 5.44], [2.55, 8.56, 4.14], [4.84, 5.01, 2.81], [8.67, 2.51, 1.31], [6.59, 0.52, 2.78], [4.52, 7.52, 8.99], [9.56, 10.3, 1.84], [1.53, 9.43, 10.38], [3.41, 4.27, 6.12], [2.56, 3.38, 3.4], [3.12, 4.85, 1.13], [9.05, 4.47, 6.33], [4.45, 2.19, 1.85], [2.02, 0.03, 2.25], [1.95, 0.56, 5.43], [6.57, 5.06, 9.3], [8.48, 9.22, 7.79], [0.88, 0.25, 8.03], [7.61, 9.44, 0.16], [10.36, 4.52, 2.62]], "O": [[6.9, 7.69, 9.07], [10.37, 8.15, 4.16], [5.44, 2.31, 9.95], [8.54, 6.37, 4.45], [0.84, 3.48, 5.11], [5.12, 8.39, 3.33], [9.83, 10.43, 5.72], [5.34, 2.6, 4.27], [8.63, 5.54, 0.63], [10.0, 7.78, 0.55], [2.29, 2.45, 7.61], [7.98, 8.93, 4.96], [8.57, 2.48, 3.8], [4.28, 6.53, 4.85], [4.46, 1.13, 6.7], [0.76, 7.92, 8.15], [3.15, 7.76, 1.2], [1.0, 6.97, 2.22], [8.59, 1.11, 9.33], [2.86, 6.73, 6.94], [2.94, 9.28, 7.98], [3.99, 0.5, 4.0], [10.18, 2.2, 6.78], [2.97, 1.41, 10.13], [9.08, 3.66, 9.39], [6.26, 2.7, 7.53], [7.51, 4.62, 2.71], [7.47, 6.88, 6.68], [0.37, 1.78, 10.37]], "Si": [[3.84, 7.89, 7.49], [9.25, 2.27, 10.25], [8.87, 3.62, 2.58], [2.59, 5.05, 10.14], [1.18, 4.37, 3.75], [7.79, 10.21, 9.12], [5.2, 1.38, 3.16], [0.04, 3.81, 6.53], [0.48, 0.74, 6.47], [1.37, 9.29, 8.67], [8.34, 9.96, 6.19], [5.84, 6.58, 9.66], [4.45, 1.42, 0.31], [4.2, 8.12, 4.62], [8.94, 8.87, 1.16], [3.03, 5.81, 5.56], [1.28, 7.43, 3.78], [8.13, 7.54, 8.0], [2.42, 10.29, 3.83], [7.95, 5.62, 5.77], [6.01, 1.06, 7.29], [3.79, 3.78, 2.26], [8.77, 7.9, 4.0], [2.59, 4.06, 7.6], [8.29, 5.1, 9.51]], "Zr": [[6.24, 9.22, 1.9], [7.78, 2.85, 5.87], [3.18, 2.48, 5.17]]}}, "density": {"method": "The volume that VASP's r²SCAN+rVV10 gave after the learned potential's quench.", "known_error": "It was 4% from the measured density (root mean square) in 45 oxide glasses and dense films.", "g_per_cm3": 3.19}, "thermal_conductivity": {"method": "Calculated by the harmonic theory of Allen and Feldman, in r²SCAN+rVV10 without spin, by our plane-wave PAW DFT code. That relaxed the cell's atoms again at its volume, to 0.003 eV/Å, and found its force constants by perturbation theory, at 500 eV and Γ. They were interpolated to 4×4×4 wavevectors, with the long-ranged forces of the Born charges. A mode's diffusivity sums its couplings to the others by the heat flux, and we gave that sum's delta function a Gaussian's standard deviation of 1.6 meV, which is four spacings of the lower half of the modes. The modes have Bose–Einstein statistics, and the structure is frozen at every temperature. Anharmonicity, the long free paths of sound waves, any electrons' heat and a film's interfaces are left out.", "known_error": "It usually reads low, and it failed its check on films. For about 55 bulk oxide glasses at room temperature, it gave a median 0.8 of the measured value, and 0.65 to 1.1 for eight in ten. About a quarter of those were measured as diffusivities, which we multiplied by our own heat capacities. For 19 oxide and nitride films the median was 0.8 too, but that range was 0.5 to 1.6, and it predicted the changes between one laboratory's films no better than assuming none. In–Zn and In–Ga–Zn oxides read 0.45 to 0.75, and no oxide of Hf or Zr could be checked. Other temperatures are nearly unchecked, and the cold values can be much lower still, as Si₃N₄'s was at 100 K.", "cautions": ["Some of these results are doubtful; see the notes after them."], "at_300_k_w_per_m_k": 1.18, "along_x_y_and_z_at_300_k_w_per_m_k": [1.12, 1.33, 1.11], "by_temperature_w_per_m_k": {"100 K": 0.466, "150 K": 0.726, "200 K": 0.924, "250 K": 1.07, "300 K": 1.18, "400 K": 1.33, "500 K": 1.42, "600 K": 1.48}, "notes_on_the_results": {"cautions": ["In this cell, halving or doubling the Gaussian changes the value at 100 K by 12%."]}}, "dielectric_response": {"method": "Perturbation theory in r²SCAN+rVV10 by our DFT code, on a shifted 2×2×2 mesh, with the ions' part from the harmonic modes at Γ. One soft mode can dominate that part in a cell.", "known_error": "These weren't themselves checked against measurements. In 356 oxide cells both constants were a median 2% above those of a method in VASP, whose static constant erred by about 25% against measured oxides. That one was 1.6 to 1.8 times too high for five of nine films with much La or Zr, and only 0.4 to 0.6 of the four highest measured constants, those of Nb₂O₅, SrTa₂O₆, LaLuO₃ and a bismuth borate.", "electronic_dielectric_constant": 3.59, "static_dielectric_constant": 8.71, "mean_born_charges_e": {"Al": 2.81, "N": -2.34, "O": -2.02, "Si": 3.27, "Zr": 4.36}}, "run_times": ["r²SCAN+rVV10 relaxation, perturbation theory with a field and Allen–Feldman sums in our DFT code (101 atoms): 343 s on 16 vCPUs (AMD EPYC)."]}